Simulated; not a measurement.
{"formula": "K4Ce3ZrS8", "space_group": "R-3m", "property": "a calculation that gave no result", "of": {"calculation": "magnetocrystalline anisotropy", "settings": {"functional": "r2SCAN", "self-consistent": false}}, "method": {"name": "magnetocrystalline anisotropy, for the crystal as relaxed in r²SCAN+rVV10", "program": "dft"}, "notes": ["The remaining notes are on the crystal's structure and ground state.", "r²SCAN leaves the 4f electron of trivalent Ce at the Fermi level, which can make an insulator a metal. A partly filled 4f shell has several states in r²SCAN, and a calculation can end in one that is up to 0.1 eV per atom above the lowest.", "r²SCAN+rVV10 can give a metal moments that are too large, or that the real one lacks, and can choose the wrong order."], "caution": "The crystal's structure or ground state is in some doubt; see the notes after the results.", "structure": {"cell": {"a": 8.221, "c": 21.818}, "sites": [["K", "3a", 0, 0, 0], ["K", "9e", 0.5, 0, 0], ["Ce", "9d", 0.5, 0, 0.5], ["Zr", "3b", 0, 0, 0.5], ["S", "6c", 0, 0, 0.2389], ["S", "18h", 0.1565, 0.8435, 0.5681]], "relaxed_in": "r²SCAN+rVV10", "starting_structure": "a calculated one from the Alexandria database"}, "ground_state": {"method": "r²SCAN+rVV10", "program": "dft", "energy_above_hull_meV_per_atom": 37, "magnetic_order": "ferromagnetic", "kind_of_order_is_decided_in_this_method": false}, "notes_on_the_results": {"notes": ["The anisotropy is not settled, since the spins' response to spin–orbit coupling could not be solved.", "The remaining notes are on the crystal's structure and ground state.", "The magnetic order is undecided, since the lowest states are too close to rank with confidence.", "The Zr ions lie on a symmetry axis and, by a rough count from the net moment, may have their d level partly filled, and no run started from a Jahn–Teller distortion that alternates from ion to ion. So r²SCAN+rVV10 could have missed a gap that needs such a distortion, or an order of the orbitals or charges."]}, "run_times": {"this_calculation": ["r²SCAN single point with force-theorem magnetic anisotropy, stopped by an error (16 atoms, 98 k-points, spin-polarised): 1.7 min on 16 vCPUs (Intel Xeon)."]}}